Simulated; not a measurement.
{"formula": "WMoSe2S2", "space_group": "P-3m1", "property": "phonon spectrum", "method": {"name": "harmonic phonons by finite displacements in r²SCAN+rVV10", "program": "The DFT code for the forces and phonopy 4.13 for the interpolation, with our own scripts for the force constants and sums", "known_error": "In our tests of r²SCAN on insulators without moments, the highest optical frequency at Γ, without any longitudinal shift, was typically 1.3% from the measured one (91 crystals) and the entropy at 298 K 1.2% (62), with nine in ten within about 6 and 4%, but one soft polar mode was 30% too low."}, "notes": ["The force constants are from frozen waves at 8 distinct wavevectors, on a superlattice that is at least 12 Å across.", "The LO–TO splitting is from Born charges and ε∞ found by perturbation theory with r²SCAN.", "The sums over the modes are given whether or not the crystal survives to each temperature, and leave out anharmonicity and thermal expansion.", "An instability between the calculated wavevectors could be missed, as could a weak one to a uniform strain.", "The Debye temperature is that of a Debye spectrum with the same mean frequency, and can lie far from the usual one, which rests on the sound waves.", "The dispersion's lines are in the reciprocal axes of the conventional cell, and run from Γ up to the wave that doubles the primitive cell. A point with * is interpolated, which is least sure for the lowest branches, and can make a real mode imaginary. At ζ = 0 the longitudinal modes have their shift for that direction.", "The values leave out spin–orbit coupling."], "caution": "Some of these results are doubtful; see the notes after them.", "structure": {"cell": {"a": 3.232, "c": 25.626}, "sites": [["W", "2d", "1/3", "2/3", 0.1209], ["Mo", "2d", "1/3", "2/3", 0.6291], ["Se", "2d", "1/3", "2/3", 0.3052], ["Se", "2d", "1/3", "2/3", 0.4366], ["S", "2d", "1/3", "2/3", 0.8189], ["S", "2d", "1/3", "2/3", 0.9393]], "relaxed_in": "r²SCAN+rVV10", "starting_structure": "a calculated one from the Alexandria database"}, "values": {"has_imaginary_modes": null, "highest_frequency_cm-1": 431, "optical_frequencies_at_gamma_cm-1": [17, 17, 17, 17, 25, 25, 31, 31, 43, 171, 171, 172, 172, 246, 248, 290, 290, 291, 291, 293, 293, 293, 293, 346, 346, 346, 346, 360, 361, 418, 421, 428, 431], "frequencies_at_zone_boundary_cm-1": {"A": [9, 9, 10, 10, 16, 16, 23, 23, 23, 23, 40, 40, 171, 171, 172, 172, 246, 248, 290, 290, 291, 291, 293, 293, 293, 293, 346, 346, 346, 346, 360, 361, 418, 421, 428, 431], "M": [115, 117, 127, 128, 138, 141, 145, 149, 162, 164, 170, 171, 190, 191, 212, 215, 232, 233, 291, 291, 306, 306, 307, 307, 313, 315, 330, 331, 335, 339, 360, 361, 363, 364, 404, 404], "L": [115, 117, 127, 128, 139, 141, 145, 148, 162, 164, 170, 171, 190, 191, 212, 215, 232, 233, 291, 291, 306, 306, 307, 307, 313, 315, 330, 331, 335, 339, 360, 361, 363, 364, 404, 404]}, "dispersion_cm-1": {"(ζ, 0, 0)": {"ζ = 0": [0, 0, 0, 17, 17, 17, 17, 25, 25, 31, 31, 43, 171, 171, 172, 172, 246, 248, 290, 290, 291, 291, 293, 293, 293, 295, 346, 346, 346, 346, 360, 361, 418, 421, 428, 431], "ζ = 1/4": [76, 78, 81, 81, 88, 90, 92, 94, 136, 137, 139, 140, 181, 182, 206, 208, 227, 228, 295, 295, 303, 303, 304, 304, 327, 328, 334, 334, 339, 339, 348, 349, 385, 387, 409, 412], "ζ = 1/2": [115, 117, 127, 128, 138, 141, 145, 149, 162, 164, 170, 171, 190, 191, 212, 215, 232, 233, 291, 291, 306, 306, 307, 307, 313, 315, 330, 331, 335, 339, 360, 361, 363, 364, 404, 404]}, "(ζ, ζ, 0)": {"ζ = 0": [0, 0, 0, 17, 17, 17, 17, 25, 25, 31, 31, 43, 171, 171, 172, 172, 246, 248, 290, 290, 291, 291, 293, 293, 293, 295, 346, 346, 346, 346, 360, 361, 418, 421, 428, 431], "ζ = 1/3*": [131, 131, 141, 141, 147, 147, 150, 150, 171, 173, 177, 178, 203, 203, 216, 216, 216, 217, 285, 285, 300, 300, 314, 315, 327, 327, 341, 341, 345, 345, 347, 348, 349, 350, 393, 393], "ζ = 1/2": [115, 117, 127, 128, 138, 141, 145, 149, 162, 164, 170, 171, 190, 191, 212, 215, 232, 233, 291, 291, 306, 306, 307, 307, 313, 315, 330, 331, 335, 339, 360, 361, 363, 364, 404, 404]}, "(0, 0, ζ)": {"ζ = 0": [0, 0, 0, 17, 17, 17, 17, 25, 25, 31, 31, 43, 171, 171, 172, 172, 246, 248, 290, 290, 291, 291, 293, 293, 293, 293, 346, 346, 346, 346, 360, 361, 418, 421, 429, 431], "ζ = 1/4*": [5, 5, 8, 14, 14, 21, 21, 24, 24, 24, 36, 43, 171, 171, 172, 172, 246, 248, 290, 290, 291, 291, 293, 293, 293, 293, 346, 346, 346, 346, 360, 361, 418, 421, 429, 431], "ζ = 1/2": [9, 9, 10, 10, 16, 16, 23, 23, 23, 23, 40, 40, 171, 171, 172, 172, 246, 248, 290, 290, 291, 291, 293, 293, 293, 293, 346, 346, 346, 346, 360, 361, 418, 421, 428, 431]}}, "density_of_states": {"bin_width_cm-1": 25, "percent_of_modes": [0, 2, 2, 4, 7, 12, 7, 5, 8, 3, 0, 7, 14, 14, 8, 2, 5, 0]}, "mean_frequency_cm-1": 244, "mean_frequency_by_element_cm-1": {"W": 169, "Mo": 243, "Se": 196, "S": 329}, "debye_temperature_of_the_mean_frequency_K": 467, "widest_gap_cm-1": 37, "branch_groups": [{"branches": 18, "range_cm-1": [0, 248], "kinetic_energy_percent": {"Se": 55, "W": 27, "Mo": 11}}, {"branches": 18, "range_cm-1": [285, 431], "kinetic_energy_percent": {"S": 60, "Mo": 22, "Se": 11}}], "zero_point_energy_meV_per_atom": 45.3, "vibrational_free_energy_meV_per_atom": {"50 K": 45, "100 K": 43, "200 K": 30, "298 K": 8, "600 K": -99, "1000 K": -300}, "vibrational_entropy_J_per_K_mol_atoms": {"50 K": 1.8, "100 K": 6.7, "200 K": 17.3, "298 K": 25.5, "600 K": 41.8, "1000 K": 54.2}, "isochoric_heat_capacity_J_per_K_mol_atoms": {"50 K": 3.9, "100 K": 10.9, "200 K": 19.0, "298 K": 21.9, "600 K": 24.1, "1000 K": 24.6}, "isochoric_specific_heat_at_298_K_J_per_g_K": 0.262, "mean_on_site_force_constant_N_per_m": {"W": 412, "Mo": 382, "Se": 200, "S": 215}, "rms_displacement_along_one_axis_at_298_K_Å": null, "rms_displacement_along_one_axis_at_0_K_Å": null, "rms_displacement_by_axis_at_298_K_Å": null}, "ground_state": {"method": "r²SCAN+rVV10", "program": "dft", "energy_above_hull_meV_per_atom": 13, "magnetic_order": "none"}, "notes_on_the_results": {"notes": ["The optical frequencies at Γ are without the shift of the longitudinal modes, which takes none above the highest.", "The zone's boundary is listed only where a wave doubles the cell. The softest mode there has 53% of its kinetic energy on Se, 32% on Mo and 11% on W, and moves the atoms mostly perpendicular to c.", "A mode at Γ or on the zone's boundary is too soft, beside the calculation's noise, to be sure of its frequency or that it's real, so the displacements are unsettled and may be far off, and the sums at 50 to 200 K are less sure than the rest.", "The remaining notes are on the crystal's structure and ground state.", "The crystal's relaxation began in space group P3m1 with 12 atoms in the primitive cell, and ended within 0.03 Å of the higher symmetry of space group P-3m1.", "At its size, the gap in r²SCAN+rVV10 is typically 20 to 40% too narrow, by our tests, and can be under half the real one."]}, "run_times": {"this_property": ["r²SCAN+rVV10 single point, 87 runs: from 10 s (12 atoms, 384 k-points) to 3.0 min (48 atoms, 96 k-points) on 16 vCPUs (AMD EPYC), summing to 2.4 h.", "r²SCAN DFPT permittivity and Born charges with their ground state (12 atoms, 144 k-points, further k-points of its own for the field's response): 37 s on 16 vCPUs (AMD EPYC).", "phonopy, phonon spectrum and thermal properties from given force constants (12 atoms): 7 s on 4 vCPUs (Intel Xeon).", "phonopy, phonon density of states from given force constants (12 atoms): 4 s on 4 vCPUs (Intel Xeon).", "phonopy, phonon dispersion from given force constants (12 atoms): 2 s on 4 vCPUs (Intel Xeon).", "Together these used 39 vCPU-hours."]}}